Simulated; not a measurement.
{"property": "how strain changes a hop's barrier", "host": "bcc W", "formula": "W", "defect": "Nb on a site of W paired with a vacancy of W", "symbol": "Nb_W–v_W", "method": "Plane-wave PAW DFT, in a supercell of 128 sites with 4×4×4 k-points, Methfessel–Paxton smearing of 0.2 eV and the defect's own symmetry, at 0 K and without vibrations, dispersion or spin–orbit coupling. The starts are the lowest form and the highest saddle of the lowest path for long-range travel that a search with elastic bands had found in r²SCAN, without strain and with an older build. That path keeps the vacancy within 4.5 Å of the guest. PBEsol relaxed the atoms to 0.005 eV/Å without strain, and to 0.01 at each strain of the series. The saddle, to twice those forces, came from a minimum-mode search on 2×2×2 k-points that tested its curvature and order once but not its ends, and was mostly followed by relaxations across that mode and our own Newton steps along it. r²SCAN and RPBE each moved the atoms again, without strain. Each method has its own lattice and elastic constants, and its cutoff's middle is 390 eV in PBEsol, 450 eV in r²SCAN and 390 eV in RPBE. Each relaxed cell was searched for lower electronic states of that symmetry. A strained one starts from the unstrained structure and magnetic order, so another form may come lower under strain. Dipoles come from the stress less the perfect supercell's, averaged over the defect's own symmetry.", "known_error": "This kind missed its check against measurements. The main methods missed five measured migration volumes, all small and four of them in metals, by 93% of their mean size on average, and one in its sign. PBEsol came within 15% on average of ten activation volumes of diffusion in Cu, Ag, Au and Al, but those are mostly the vacancy's formation. Five interstitials' anisotropies at rest in bcc metals came within 4% on average, though four were measured only as one range. No compound or saddle's anisotropy was checked. The k-mesh suits the barrier and the migration volume, in which its error mostly cancels, but is coarse for each state's own relaxation volume and dipole. ", "definitions": "Strain and stress are positive in tension. The conventional cell's a lies along x and its b in the plane of x and y, and tensors are listed as xx, yy, zz, yz, xz and xy. The elastic dipole is minus the formation energy's slope in the strain, with the atoms' chemical potentials fixed. The relaxation volume is that energy's slope in the pressure, where 1 Å³ is 6.24 meV/GPa. It's the crystal's change of volume at a fixed number of sites. An atom's listed neighbours are only its nearest, and may leave out bonds that are over about a tenth longer. So these volumes and the series leave out the new site that a vacancy's atom may take elsewhere, which its formation volume and enthalpy would include. The barrier is the saddle's energy over the lowest form's, which needn't lie beside it, and leaves out the defect's formation. The migration dipole is the saddle's less the mean over the lowest form's orientations, and a positive migration volume means that pressure raises the barrier. Under biaxial strain the crystal is a film on the named plane with a free face, and under uniaxial stress a bar along the named direction with free sides, both by linear elasticity. Slopes are for the printed orientation under each equivalent plane or direction. The series takes at each sign the one that lowers the energy most, as if the defect could turn, and does so for the form and the saddle separately, so it gives the easiest copy of this hop, which needn't be enough for long-range travel. The barrier's slopes hold only while a strain splits the lowest form's orientations by less than kT.", "notes": [], "host_crystal": {"space_group": "Im-3m", "a_b_c_Å": {"PBEsol": [3.154, 3.154, 3.154], "r²SCAN": [3.169, 3.169, 3.169], "RPBE": [3.197, 3.197, 3.197]}, "volume_per_atom_Å3": {"PBEsol": 15.69, "r²SCAN": 15.91, "RPBE": 16.34}, "bulk_modulus_GPa": {"PBEsol": 322, "r²SCAN": 319, "RPBE": 293}, "elastic_constants_in_PBEsol_GPa": {"C11": 549, "C12": 209, "C44": 149}}, "lowest_form": {"structure_in_PBEsol": {"point_group_within_0.04_Å": "3m", "in_words": "One Nb has 7 W at 2.72 to 2.81 Å, and lies on a site of W, which in the perfect crystal has 8 neighbours at a mean 2.73 Å. A site of W, which in the perfect crystal has 8 neighbours at a mean 2.73 Å, is empty, with 1 Nb at 2.65 Å and 7 W at 2.70 to 2.72 Å from its middle.", "nearest_atoms_Å": ["Nb -0.76 -0.76 0.76", "W 2.32 -0.79 -2.32", "W 2.32 2.32 0.79", "W -0.79 2.32 -2.32", "W 2.33 2.33 -2.33", "W 2.34 -0.80 0.80", "W -2.38 0.78 -0.78", "W -0.80 2.34 0.80", "W 0.78 0.78 2.38", "W 0.78 -2.38 -0.78", "W -0.80 -0.80 -2.34", "W -2.39 -2.39 -0.77", "W 0.77 -2.39 2.39", "W -2.39 0.77 2.39", "W -2.39 -2.39 2.39"]}, "Bader_charges_and_volumes_in_PBEsol": "Nb +0.75 e and 14.4 Å³", "elastic_dipole_eV": {"PBEsol": [-7.9, -7.9, -7.9, 0.6, 0.6, -0.6], "r²SCAN": [-7.3, -7.3, -7.3, 0.7, 0.7, -0.7], "RPBE": [-6.5, -6.5, -6.5, 0.6, 0.6, -0.6]}, "relaxation_volume_Å3": {"PBEsol": -3.9, "r²SCAN": -3.7, "RPBE": -3.6}}, "saddle": {"structure_in_PBEsol": {"point_group_within_0.04_Å": "m", "in_words": "One Nb has 7 W at 2.71 to 2.79 Å, and lies on a site of W, which in the perfect crystal has 8 neighbours at a mean 2.73 Å. A site of W, which in the perfect crystal has 8 neighbours at a mean 2.73 Å, is empty, with 1 W at 1.66 Å and 7 W at 2.67 to 2.76 Å from its middle. The host's other largest moves are W by 1.08 Å.", "nearest_atoms_Å": ["Nb -1.56 -1.56 -0.01", "W 0.60 0.60 -0.95", "W 3.09 3.09 -1.55", "W 3.09 0.00 1.54", "W 0.00 3.09 1.54", "W 3.12 3.12 1.57", "W -0.02 -0.02 1.61", "W -3.16 0.00 -1.57", "W 0.00 -3.16 -1.57", "W -3.17 -3.17 -1.57", "W 3.15 -0.03 -1.58", "W -0.03 3.15 -1.58", "W -0.02 -3.19 1.60", "W -3.19 -0.02 1.60", "W -3.17 -3.17 1.59"]}, "Bader_charges_and_volumes_in_PBEsol": "Nb +0.72 e and 14.0 Å³", "elastic_dipole_eV": {"PBEsol": [-6.5, -6.5, -6.9, -3.0, -3.0, -3.2], "r²SCAN": [-5.6, -5.6, -6.0, -3.1, -3.1, -3.4], "RPBE": [-5.0, -5.0, -5.3, -2.9, -2.9, -3.1]}, "relaxation_volume_Å3": {"PBEsol": -3.3, "r²SCAN": -2.9, "RPBE": -2.8}}, "hop": {"largest_moves_between_its_ends": "W by (-1.5, -1.5, -1.6) Å", "barrier_eV": {"PBEsol": 1.7, "r²SCAN": 1.87, "RPBE": 1.64}, "migration_dipole_eV": {"PBEsol": [1.4, 1.4, 1.0, -3.0, -3.0, -3.2], "r²SCAN": [1.7, 1.7, 1.3, -3.1, -3.1, -3.4], "RPBE": [1.5, 1.5, 1.2, -2.9, -2.9, -3.1]}, "migration_volume_Å3": {"PBEsol": 0.6, "r²SCAN": 0.8, "RPBE": 0.8}, "slopes_of_the_barrier": {"meV_per_%_of_biaxial_strain": {"(1 1 0), (1 0 1), (0 1 1)": {"PBEsol": -72, "r²SCAN": -75, "RPBE": -71}, "(1 -1 0)": {"PBEsol": 47, "r²SCAN": 45, "RPBE": 42}, "(1 0 -1), (0 1 -1)": {"PBEsol": 40, "r²SCAN": 36, "RPBE": 34}}, "meV_per_%_of_strain_under_uniaxial_stress": {"[1 0 0], [0 1 0]": {"PBEsol": -7, "r²SCAN": -9, "RPBE": -8}, "[0 0 1]": {"PBEsol": -3, "r²SCAN": -4, "RPBE": -4}}}, "classical_rates_with_an_assumed_prefactor_of_1e13_per_s": {"at_400_°C": {"log10_of_hops_per_s": {"PBEsol": 0.3, "r²SCAN": -1.0, "RPBE": 0.7}, "factor_at_1_GPa_of_pressure": {"PBEsol": 0.93, "r²SCAN": 0.92, "RPBE": 0.92}, "range_of_the_methods_in_decades": 1.7}}}, "agreement_of_the_methods": "Each of the defect's volumes and slopes has 3 methods. Of the 7 that aren't close to zero, they agree on every sign, and their range is a median 14% of the largest size.", "series_in_PBEsol": {"hydrostatic_pressure": {"volume_change_%": [-1.5, 0.0, 1.5], "pressure_GPa": [5.0, 0.0, -4.67], "lowest_form": {"mean_distance_from_Nb_to_its_7_nearest_W_Å": [2.735, 2.75, 2.765], "mean_distance_from_an_empty_site_of_W_to_its_neighbours_Å": [2.684, 2.702, 2.72]}, "saddle": {"mean_distance_from_Nb_to_its_7_nearest_W_Å": [2.734, 2.749, 2.763], "mean_distance_from_an_empty_site_of_W_to_its_neighbours_Å": [2.564, 2.58, 2.595]}, "barrier_eV": [1.719, 1.7, 1.681]}, "biaxial_strain_on_(1 1 0)_unless_another_is_named": {"strain_%": [-2.0, -1.0, 0.0, 1.0, 2.0], "stress_GPa": [-12.59, -5.97, 0.0, 5.35, 10.14], "volume_change_per_unit_strain": 1.17, "lowest_form": {"plane": ["(1 -1 0)", "(1 -1 0)", null, "(1 1 0)", "(1 1 0)"], "mean_distance_from_Nb_to_its_7_nearest_W_Å": [2.735, 2.742, 2.75, 2.766, 2.781], "mean_distance_from_an_empty_site_of_W_to_its_neighbours_Å": [2.674, 2.688, 2.702, 2.715, 2.729]}, "saddle": {"plane": ["(1 -1 0)", "(1 -1 0)", null, "(1 1 0)", "(1 1 0)"], "mean_distance_from_Nb_to_its_7_nearest_W_Å": [2.734, 2.741, 2.749, 2.763, 2.778], "mean_distance_from_an_empty_site_of_W_to_its_neighbours_Å": [2.554, 2.567, 2.58, 2.592, 2.603]}, "barrier_eV": [1.605, 1.659, 1.7, 1.638, 1.577]}, "uniaxial_stress_along_[1 0 0]_unless_another_is_named": {"strain_%": [-1.0, 0.0, 1.0], "stress_GPa": [-4.45, 0.0, 4.21], "volume_change_per_unit_strain": 0.45, "lowest_form": {"mean_distance_from_Nb_to_its_7_nearest_W_Å": [2.746, 2.75, 2.755], "mean_distance_from_an_empty_site_of_W_to_its_neighbours_Å": [2.697, 2.702, 2.707]}, "saddle": {"direction": ["[0 0 1]", null, "[1 0 0]"], "mean_distance_from_Nb_to_its_7_nearest_W_Å": [2.745, 2.749, 2.753], "mean_distance_from_an_empty_site_of_W_to_its_neighbours_Å": [2.575, 2.58, 2.584]}, "barrier_eV": [1.696, 1.7, 1.687]}}, "run_times": ["PBEsol relaxation and search for lower states of the perfect supercell, in the DFT code (128 atoms): 61 s on 32 vCPUs (AMD EPYC).", "PBEsol relaxation and search for lower states, in the DFT code (127 atoms): 1,015 s on 32 vCPUs (Intel Xeon).", "PBEsol relaxations and searches for lower states under strain of the perfect supercell, in the DFT code, 5 runs (128 atoms): 158 to 628 s each on 32 vCPUs (AMD EPYC).", "PBEsol relaxations and searches for lower states under strain, in the DFT code, 3 runs (127 atoms): 1,939 to 5,171 s each on 32 vCPUs (AMD EPYC, Intel Xeon).", "PBEsol relaxations and searches for lower states under strain, in the DFT code, in which at least one calculation stopped for want of memory, 2 runs (127 atoms): 1,388 to 1,657 s each on 32 vCPUs (AMD EPYC, Intel Xeon).", "PBEsol saddle search, in the DFT code (127 atoms): 553 s on 32 vCPUs (AMD EPYC).", "PBEsol saddle search and search for lower states, in the DFT code (127 atoms): 879 s on 32 vCPUs (AMD EPYC).", "PBEsol saddle searches and searches for lower states under strain, in the DFT code, 3 runs (127 atoms): 1,557 to 6,424 s each on 32 vCPUs (AMD EPYC, Intel Xeon).", "PBEsol saddle searches and searches for lower states under strain, in the DFT code, in which at least one calculation stopped for want of memory (127 atoms): 2,280 s on 32 vCPUs (Intel Xeon).", "r²SCAN relaxation and search for lower states of the perfect supercell, in the DFT code (128 atoms): 78 s on 32 vCPUs (AMD EPYC).", "r²SCAN relaxation and search for lower states, in the DFT code (127 atoms): 1,622 s on 32 vCPUs (AMD EPYC 9755).", "r²SCAN saddle search and search for lower states, in the DFT code (127 atoms): 2,470 s on 32 vCPUs (AMD EPYC 9755).", "RPBE relaxation and search for lower states of the perfect supercell, in the DFT code (128 atoms): 65 s on 32 vCPUs (AMD EPYC).", "RPBE relaxation and search for lower states, in the DFT code (127 atoms): 773 s on 32 vCPUs (AMD EPYC 9755).", "RPBE saddle search and search for lower states, in the DFT code (127 atoms): 1,168 s on 32 vCPUs (AMD EPYC 9755)."]}